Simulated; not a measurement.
{"formula": "Cs2PtPa3O12", "space_group": "R-3m", "property": "refractive index and optical absorption", "method": {"name": "r²SCAN by independent particles, moved to HSE06's gap, without excitons, local fields, phonons or spin–orbit coupling", "program": "dft", "known_error": "In our test on PbTe, whose gap spin–orbit coupling nearly closes, this method falsely made it a solar cell of 28% efficiency."}, "notes": ["Spin–orbit coupling, which is left out, may change the gap and this spectrum.", "The onsets share the error of HSE06's gap. In our one test on a magnet of a 4d or 5d metal HSE06's gap was about 2 eV wider than the measured one, and in 44 magnetic insulators of 3d metals it missed by 0.7 eV on average.", "The remaining notes are on the crystal's structure and ground state.", "Few compounds of Pa have been made, so a missing competing phase is likelier than usual.", "The ground state's band edges weren't searched for again with spin–orbit coupling, so its gap with that may be too wide. The ground state's two gaps alone don't show whether spin–orbit coupling has inverted the bands.", "The magnetic orders were compared without spin–orbit coupling, which is strong on Pt, and can change which is lowest.", "r²SCAN can choose the wrong magnetic order, or give one to a crystal that really has none."], "caution": "Some of these results are doubtful; see the notes after them.", "structure": {"cell": {"a": 7.972, "c": 18.981}, "sites": [["Cs", "6c", 0, 0, 0.3763], ["Pt", "3a", 0, 0, 0], ["Pa", "9d", 0.5, 0, 0.5], ["O", "18h", 0.1141, 0.8859, 0.9434], ["O", "18h", 0.1274, 0.8726, 0.1936]], "relaxed_in": "r²SCAN", "starting_structure": "a calculated one from the Alexandria database"}, "values": {"refractive_index_at_long_wavelengths": 2.73, "electronic_permittivity": 7.44, "refractive_index_at_589_nm": 1.6, "refractive_index_at_589_nm_by_polarisation": {"across c": 1.68, "along c": 1.51}, "birefringence_at_long_wavelengths": 0.28, "birefringence_at_589_nm": 0.528, "abbe_number": null, "onset_of_direct_absorption_at_1_per_μm_eV": 0.87, "onset_above_band_gap_eV": 0.11, "onset_of_direct_absorption_at_10_per_μm_eV": 1.2, "direct_absorption_at_589_nm_per_μm": 28, "efficiency_of_an_ideal_solar_cell_0.5_μm_thick_by_direct_absorption_percent": 22.6}, "ground_state": {"method": "r²SCAN", "program": "dft", "energy_above_hull_meV_per_atom": 111, "magnetic_order": "antiferromagnetic"}, "notes_on_the_results": {"notes": ["Spin–orbit coupling takes much of r²SCAN's gap, so this spectrum, which lacks it, may be far from the real one.", "Every transition is moved up by 0.64 eV, which makes the least direct gap 0.87 eV, as in HSE06. The band gap in HSE06 is 0.75 eV, and without phonons nothing is absorbed between the two.", "The transition across r²SCAN's least direct gap is forbidden or nearly so: its Kane energy 2|p|²/m is under 0.01 eV. No transition at that point up to 3.0 eV higher has a mean Kane energy of 1 eV.", "Some polarisation reaches 1 per μm at 0.87 eV, and at 1.02 eV all of them do, a spread of 0.15 eV. By axis, it is first reached at 0.89 eV across c and 0.87 eV along c.", "Up to 8 eV, the mean ε₂, smoothed by 0.1 eV, has peaks of 8.3 at 1.4 eV, 3.7 at 6.0 eV and 4.7 at 7.3 eV.", "Light of 589 nm lies above the direct gap, so the index there is the real part of a complex one, which we haven't tested and which can change fast with the wavelength. The mean index doesn't rise from 656 nm to 486, where it is 2.11 and 1.13, so it has no Abbe number.", "Sunlight (AM1.5G) offers 57.4 mA/cm² above the band gap of 0.75 eV, of which a film 500 nm thick on a mirror, with no reflection at its front, absorbs 51.9 by direct transitions. With only the radiative loss of a perfect absorber with that gap, a film's efficiency would be 22.6%. That is as uncertain as the absorption near the edge.", "The shift exceeds the gap that it corrects, so the strength of the absorption near the edge is uncertain. Where that absorption is strong, the index is uncertain too, even at long wavelengths. In a magnet one shift for all transitions is crude, and those within an ion's own shell, which colour many such crystals, are missing. With Pa, spin–orbit coupling could lower the edge by anything from almost nothing to about 1.2 eV, and no value from this spectrum is corrected for that. If p, d or f levels of Pt and Pa form a band edge, spin–orbit coupling mixes them, which can brighten a weak or forbidden transition, though not one that parity forbids, and can shrink the spread between polarisations. r²SCAN misplaces the f levels of Pa, so the transitions from or to them are unreliable.", "The order of its spins splits polarisations that the given structure makes alike, so the spread of the onsets is unsure, and the birefringence may owe something to that order.", "HSE06 can hold up moments and open a false gap in a compound of a 4d or 5d metal that is really a metal, as many ruthenates and molybdates are.", "The remaining notes are on the crystal's structure and ground state.", "Without a U, the gap in r²SCAN of a compound with moments on an open d shell can be several times too narrow."]}, "run_times": {"this_property": ["HSE06 single point with band energies, 3 runs (36 atoms, 15 k-points, spin-polarised): from 9.6 min to 16 min (both of those: bands at 7 k-points) on 32 vCPUs, summing to 39 min.", "PBEsol+U single point, 6 runs (36 atoms, 4 k-points, spin-polarised): 52 to 81 s each on 4 vCPUs (Intel Xeon), summing to 6.5 min.", "PBEsol+U search for the lowest filling of the orbitals (36 atoms, 4 k-points, spin-polarised, light settings): 90 s on 4 vCPUs (Intel Xeon).", "r²SCAN single point with independent-particle optics, 2 runs (36 atoms, 200 k-points, spin-polarised): 8.4 min (1 k-point for the optics, 125 empty bands) and 3.2 h (217 empty bands, k·p interpolation between the k-points) on 16 vCPUs (Intel Xeon).", "Together these used 76 vCPU-hours."]}}